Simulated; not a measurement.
{"formula": "TlSnVBr6", "space_group": "P312", "property": "Mössbauer parameters", "of": {"nucleus": "119Sn"}, "method": {"name": "r²SCAN+rVV10", "program": "dft", "known_error": "In our tests its isomer shifts missed 27 measured ones by 0.12 mm/s on average, and its splittings were typically a quarter off, and too large for tin(II)."}, "notes": ["The parameters are for atoms at rest. Velocities are for the γ ray of 23.87 keV. They are calculated without the U, on the structure and in the magnetic order that r²SCAN+U+rVV10 gave. The splitting has the sign of eQVzz, for the excited level's tabulated quadrupole moment Q of −132 mb (Stone, IAEA, INDC(NDS)-0833, 2021).", "The hyperfine field rests on the calculated magnetic order, leaves out its orbital and dipolar parts, and isn't given as a value. At Sb in Pd₂MnSb it was 15% too large (Phys. Rev. C 13, OSTI 7362589).", "The isomer shift is against CaSnO₃ or SnO₂, from the density at the nucleus by a straight line that is fitted to the measured shifts of 27 sites. How well it ranks similar crystals hasn't been tested.", "Spin–orbit coupling is left out, which can move the gradients at and beside Tl and Sn. In our tests it moved some heavy elements' by next to nothing, and Bi's in Bi₂Se₃ by over half.", "The gradients are those of the magnetic state, whose order, uneven filling of the orbitals or slight distortion can give a site a gradient or an asymmetry that the structure's symmetry forbids.", "The remaining notes are on the crystal's structure and ground state.", "In our tests on five chlorides and bromides, the gap in r²SCAN with a U was up to 1.5 eV too narrow.", "r²SCAN+U+rVV10 can choose the wrong magnetic order, or give one to a crystal that really has none."], "structure": {"cell": {"a": 7.047, "c": 6.931}, "sites": [["Tl", "1a", 0, 0, 0], ["Sn", "1d", "1/3", "2/3", 0.5], ["V", "1f", "2/3", "1/3", 0.5], ["Br", "6l", 0.3789, 0.022, 0.7211]], "relaxed_in": "r²SCAN+U+rVV10 (U = 1 eV on V)", "starting_structure": "a calculated one from the Alexandria database"}, "values": {"sites": {"Sn": {"isomer_shift_mm_per_s": 3.39, "quadrupole_splitting_mm_per_s": -0.15, "Vzz_1e21_V_per_m2": 1.75, "asymmetry": 0, "Vzz_axis": "along c", "contact_hyperfine_field_T": null}}}, "ground_state": {"method": "r²SCAN+U+rVV10", "program": "dft", "energy_above_hull_meV_per_atom": 66, "magnetic_order": "antiferromagnetic"}, "notes_on_the_results": {"notes": ["At Sn the calculation gives a contact hyperfine field of size 351.7 T.", "By Löwdin's projections, Sn's valence shell holds 1.74 s and 1.62 p electrons, of which the p orbital along the axis of Vzz holds 0.52 electrons, and the two across it 0.55 each on average. These counts move charge from anions to cations, so they compare only between sites with like neighbours, and to about 0.03 electron. In our tests an imbalance of under 0.2 electron followed the gradient poorly. In a few test crystals an s electron was worth about +3.6 mm/s of shift, and a p electron −0.4."]}, "run_times": {"this_property": ["r²SCAN+rVV10 single point, 3 runs (18 atoms, spin-polarised): from 21 s (32 k-points) to 1.9 min (75 k-points) on 16 vCPUs, summing to 3.2 min.", "r²SCAN+rVV10 single point with electric field gradients (18 atoms, 75 k-points, spin-polarised): 66 s on 16 vCPUs (Intel Xeon).", "Together these used 69 vCPU-minutes."]}}